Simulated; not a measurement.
{"formula": "KLiFeCl4", "space_group": "P2_1", "property": "Bader charges", "method": {"name": "r²SCAN+U+rVV10 (U = 2.5 eV on Fe), with Bader's analysis of the density", "program": "our DFT code", "known_error": "In our tests on over 100 crystals, our DFT code's and VASP's mean charges of an element differed by 0.01 e in the median, and by about 0.3 e at most, in perchlorates, where our DFT code's match a calculation with all the electrons."}, "notes": ["A Bader charge is not an oxidation state: in a salt it's usually smaller, and in an alloy it also counts how the atoms share the space.", "Our own script averages the atoms' charges, and gives any maximum of the density on a bond between two like atoms of a non-metal or metalloid to those atoms.", "The remaining notes are on the crystal's structure and ground state.", "In our tests on five chlorides and bromides, the gap in r²SCAN with a U was up to 1.5 eV too narrow.", "r²SCAN+U+rVV10 can choose the wrong magnetic order, or give one to a crystal that really has none.", "With a U, an order of the d orbitals can distort a crystal far more than it really does."], "structure": {"cell": {"a": 6.053, "b": 6.176, "c": 8.775, "beta": 103.57}, "sites": [["K", "2a", 0.2078, 0, 0.445], ["Li", "2a", 0.2086, 0.8681, 0.8837], ["Fe", "2a", 0.2949, 0.3617, 0.1061], ["Cl", "2a", 0.0208, 0.0271, 0.0881], ["Cl", "2a", 0.1185, 0.494, 0.3198], ["Cl", "2a", 0.4131, 0.6859, 0.7062], ["Cl", "2a", 0.4599, 0.1871, 0.8916]], "relaxed_in": "r²SCAN+U+rVV10 (U = 2.5 eV on Fe)", "starting_structure": "a calculated one from the Alexandria database"}, "values": {"mean_charges_e": {"K": 0.87, "Li": 0.91, "Fe": 1.35, "Cl": -0.78}, "mean_basin_volumes_Å3": {"K": 22.0, "Li": 3.5, "Fe": 11.0, "Cl": 30.1}}, "ground_state": {"method": "r²SCAN+U+rVV10", "program": "our DFT code", "energy_above_hull_meV_per_atom": 67, "magnetic_order": "antiferromagnetic"}, "notes_on_the_results": {"notes": ["The remaining notes are on the crystal's structure and ground state.", "The crystal's relaxation began in space group P2_1/m with 14 atoms in the primitive cell, and didn't keep that symmetry."]}, "run_times": {"this_property": ["Our DFT code, r²SCAN+U+rVV10 single point with Bader charges (14 atoms, 120 k-points, spin-polarised): 53 s on 16 vCPUs (Intel Xeon)."]}}